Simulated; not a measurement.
{"formula": "Ba4SeS3", "space_group": "Cmmm", "property": "point defect", "of": {"defect": "interstitial S"}, "method": {"name": "HSE06 supercell at one k-point, with the atoms held where r²SCAN+rVV10 left them after a search in PBEsol, and corrected for its size", "program": "VASP 6.6.1, with our DFT code for the band gap and the permittivities, and pydefect 0.10.1 for the correction"}, "notes": ["Charges from +2 to −2 were calculated, in a supercell of 48 atoms whose images lie 12.1 Å apart. There, at one mean-value k-point, away from Γ, VASP relaxed 18 defect structures with PBEsol, and then, with r²SCAN+rVV10, the best at each charge that the defect held. A relaxation stops, often at its first step in the second functional, once it is predicted to gain under 4 meV more in the first or 8 meV in the second, and that gain is counted. One that runs out of steps may have up to 50 meV left. The size correction (after Kumagai and Oba) uses a static permittivity of 12.7.", "Each charge's spin was chosen at a k-point that splits degenerate levels, and in PBEsol unless another came close there, so a higher one may be the true one. Only its likeliest places were calculated, so a lower one may have been missed. Only the nearest neighbours are listed, so longer bonds may be left out.", "The remaining notes are on the crystal's structure and ground state.", "The gap in r²SCAN+rVV10 is typically 20 to 30% too narrow, by our tests."], "caution": "Some of these results are doubtful; see the notes after them.", "values": {"host_band_gap_eV": 2.99, "stable_charges": [2, 1, 0, -2], "transition_levels": [{"charges": "+2/+1", "above_valence_band_eV": 0.33, "below_conduction_band_eV": 2.66}, {"charges": "+1/0", "above_valence_band_eV": 0.68, "below_conduction_band_eV": 2.31}, {"charges": "0/-2", "above_valence_band_eV": 2.58, "below_conduction_band_eV": 0.41}]}, "structure": {"cell": {"a": 9.118, "b": 12.894, "c": 4.558}, "sites": [["Ba", "4g", 0.2446, 0, 0], ["Ba", "4j", 0, 0.2473, 0.5], ["Se", "2c", 0.5, 0, 0.5], ["S", "2d", 0, 0, 0.5], ["S", "4e", 0.25, 0.25, 0]], "relaxed_in": "r²SCAN+rVV10", "starting_structure": "a calculated one from the Alexandria database"}, "ground_state": {"method": "r²SCAN+rVV10", "program": "our DFT code", "energy_above_hull_meV_per_atom": 5, "magnetic_order": "none"}, "notes_on_the_results": {"notes": ["VASP then ran HSE06 on five of the defect's structures and on the perfect cell, with the atoms held. Those are the states that were stable in r²SCAN or might become so, and the hybrid hasn't tested any other charge. The valence-band top is the perfect cell's highest level, moved by r²SCAN's step from its k-point to the true top, and the gap of 3.0 eV is HSE06's by our DFT code.", "As the Fermi level rises through the gap, the defect's charge goes from +2 to +1, then 0, then −2. (+2/+1) lies 0.33 eV above the valence-band top and 2.66 eV below the conduction-band bottom. (+1/0) lies 0.68 eV above the valence-band top and 2.31 eV below the conduction-band bottom. (0/−2) lies 2.58 eV above the valence-band top and 0.41 eV below the conduction-band bottom. It takes more than one electron at once (negative U), and there the charge −1 lies 0.34 eV higher.", "Counting from the valence-band top, the study from r²SCAN+rVV10's energies, in the same gap, has (+2/+1) at 0.36 eV; (+1/0) at 0.76 eV; (0/−2) at 2.49 eV.", "At a charge of −2, it has 4 Ba at 2.82 Å and 4 S at 3.24 Å. At a charge of 0, it has 1 S at 2.07 Å, and one S atom has moved 0.8 Å away from it. At a charge of +1, with one unpaired electron and 77% of the atoms' spin on one S and two Se, it has 1 S at 2.06 Å. At a charge of +2, it has 1 S at 2.14 Å and 2 Se at 2.59 to 2.62 Å, and one Ba atom has moved 0.7 Å away from it.", "HSE06 often makes so wide a gap too narrow, by a few tenths of an eV or, in the widest, by over 2 eV, so levels may lie further from one edge or both than is given, and one just inside the true gap may be missed."], "on_the_method": {"known_error": "This sort of defect wasn't checked systematically, but donors' levels deeper than 0.1 eV were 0.3 eV from measured ones on average, and anion vacancies' 0.5 eV."}}, "run_times": {"this_property": ["Our DFT code, r²SCAN single point, 2 runs (8 atoms): 7 s (32 k-points) and 11 s (128 k-points) on 4 vCPUs (AMD EPYC).", "Our DFT code, r²SCAN single point with band energies, 2 runs (8 atoms, 32 k-points): 9 s (bands at 15 k-points) and 15 s (bands at 63 k-points) on 4 vCPUs (AMD EPYC).", "Our DFT code, HSE06 single point with band energies (8 atoms, 45 k-points, bands at 3 k-points): 53 s on 16 vCPUs (Intel Xeon).", "Our DFT code, r²SCAN single point with band energies (8 atoms, 105 k-points, bands at 4 k-points): 14 s on 4 vCPUs (Intel Xeon).", "Our DFT code, r²SCAN DFPT Γ-point phonons, permittivity and Born charges with their ground state (8 atoms, 54 k-points, further k-points of its own for the field's response): 37 s on 16 vCPUs (Intel Xeon).", "pydefect, finite-size charge corrections, 22 runs: 1 to 4 s each on 4 vCPUs, summing to 48 s.", "Its runs, timed or not, include those on the perfect crystal, and the semilocal search for the defect's structures."]}}